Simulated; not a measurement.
{"formula": "FeRh", "space_group": "R-3m", "property": "magnetic ground state among collinear orders", "method": {"name": "r²SCAN", "program": "dft", "known_error": "On metals of V to Ni other than oxides and halides in our tests, it told rightly whether a magnet has a net moment or is an antiferromagnet in 82 of 96, made strong magnets' net moments 14% too large on average, and gave moments to 13 of 22 that have no magnetic order. Its competing phases and elements may have used any of our builds. Put on one zero, their energies agreed within 0.13 meV per atom in nine of ten, but about one magnetic run in fifty ended in another state."}, "notes": ["The moments are spins alone, and a site's is that within a sphere whose radius is about 0.4 of its atom's shortest bond.", "r²SCAN puts the magnetic metals Cr, Fe and Co too low in energy beside many of their compounds, so one that has been made can seem unstable, most of all where that element is among its competing phases.", "Plain r²SCAN's moments in the antiferromagnetic metals that we tested were about right where the measured ones are large, but 1 to 2 μB too high where those are about 2 μB or less. Plain r²SCAN also gives moments, small or large, to many metals that have no magnetic order."], "caution": "Some of these results are doubtful; see the notes after them.", "values": {"magnetic_order": "antiferromagnetic", "kind_of_order_is_decided_in_this_method": true, "net_moment_μB_per_formula_unit": 0.0, "site_moments_μB": {"Fe": [3.14, -3.14]}, "list_of_orders": [{"order": "the ground state's order (spins opposed in none of the Fe–Fe pairs at 2.73 Å, all at 4.46 Å and none at 4.72 Å)", "energy_meV_per_magnetic_atom": -3.7}, {"order": "parallel spins", "energy_meV_per_magnetic_atom": 0}, {"order": "spins opposed in none of the Fe–Fe pairs at 2.73 Å, half at 4.46 Å and none at 4.72 Å", "energy_meV_per_magnetic_atom": 4.2}, {"order": "spins opposed in 1/3 of the Fe–Fe pairs at 2.73 Å, 1/6 at 4.46 Å and 2/3 at 4.72 Å", "energy_meV_per_magnetic_atom": 46}]}, "measured": ["Measured on FeRh (CsCl-type, Pm-3m): saturation moment per atom 1.85 μB (polycrystal, 52.0 at.% Rh; high-temperature ferromagnetic phase, extrapolated to 0 K, magnetization)."], "structure": {"cell": {"a": 2.672, "c": 12.693}, "sites": [["Fe", "3a", 0, 0, 0], ["Rh", "3b", 0, 0, 0.5]], "relaxed_in": "r²SCAN", "starting_structure": "a calculated one from the Materials Project"}, "ground_state": {"method": "r²SCAN", "program": "dft", "energy_above_hull_meV_per_atom": 154}, "notes_on_the_results": {"notes": ["By their coarse meshes of k-points, the list's energies can be several meV off.", "The crystal lies 154 meV per atom above another structure of this formula, a measured one (COD 1541194) in space group Pm-3m.", "Spins are parallel out to 2.67 Å, and opposed in all of the Fe–Fe pairs at 4.50 Å and in none at 4.63 Å. The spins form alternating (001) layers, 4.2 Å apart.", "This is the lowest state found from 11 collinear starts. The list's distances and energies, per Fe, are from rougher runs with fewer k-points, on the structure relaxed from parallel spins. With the two compared states relaxed and with the full k-points, this state lies 29 meV per Fe below parallel spins. The list leaves out further states, from +98 up.", "This order ends lower than in the list, after a relaxation that strains the crystal by up to 2.0%."]}}